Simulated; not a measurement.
{"formula": "ScSiTe3", "space_group": "P-31m", "property": "electronic permittivity and Born charges", "method": {"name": "HSE06 perturbation theory, with the ions held, on the structure from r²SCAN+rVV10", "program": "dft", "known_error": "In our tests of HSE06 on 19 crystals without moments, the electronic permittivity was typically 2% from the measured one, and at worst 35% too low."}, "notes": ["The structure's stability wasn't tested in HSE06.", "The values leave out spin–orbit coupling.", "The remaining notes are on the crystal's structure and ground state.", "Without spin–orbit coupling, a narrow gap in r²SCAN+rVV10 of a compound of Sb, Te, Hg or Tl can be too wide as well as too narrow.", "With spin–orbit coupling a gap in r²SCAN+rVV10 is usually too narrow, so it needn't be nearer the real one than the gap without."], "caution": "Some of these results are doubtful; see the notes after them.", "structure": {"cell": {"a": 7.023, "c": 7.161}, "sites": [["Sc", "2c", "1/3", "2/3", 0], ["Si", "2e", 0, 0, 0.1596], ["Te", "6k", 0.3433, 0, 0.2591]], "relaxed_in": "r²SCAN+rVV10", "starting_structure": "a guess, made by putting other elements into another crystal's structure, and relaxing or resizing it with learned potentials"}, "values": {"electronic_permittivity": null, "refractive_index": null, "principal_refractive_indices": null, "birefringence": null, "reflectance_below_the_gap": null, "electronic_polarisability_Å3_per_formula_unit": null, "electronic_permittivity_tensor": null, "born_charges_e": null}, "ground_state": {"method": "r²SCAN+rVV10", "program": "dft", "energy_above_hull_meV_per_atom": 0, "magnetic_order": "none"}, "notes_on_the_results": {"notes": ["The numbers that follow are only as calculated, and are too unsure to count as results. The response to a field didn't converge with the k-points of our usual mesh, and no finer one was run.", "Electronic permittivity ε∞, with the ions held: 9.08 in the plane of a and b and 6.15 along c, with a mean of 8.10. Well below the gap and above the vibrations, the mean gives a refractive index of 2.846, and the birefringence is 0.532, with the lower index for a field along c.", "Born charges in e, as means over directions: Sc +2.94 (principal values +1.49, +3.67 and +3.67), Si +1.75 (principal values +0.37, +2.44 and +2.44), Te −1.56 (principal values −2.13, −2.02 and −0.54).", "Where the gap without exact exchange is narrow or closed, as it is here, HSE06's electronic permittivity can be far off."]}, "run_times": {"this_property": ["HSE06 single point (10 atoms, 3×3×3 k-mesh): 42 s on 16 vCPUs (AMD EPYC).", "HSE06 DFPT permittivity and Born charges with their ground state (10 atoms, 3×3×3 k-mesh): 8.2 min on 16 vCPUs (AMD EPYC).", "Together these used 2.4 vCPU-hours."]}}